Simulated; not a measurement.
{"formula": "Zr2Co3Ga", "space_group": "P6_3/mmc", "property": "optical response and colour of a metal", "method": {"name": "r²SCAN", "program": "dft", "known_error": "In our tests on 21 metals, its reflectance near 633 nm missed the measured one by 4 percentage points in the median, but by 19 to 28 in copper, TiN and AuAl₂, and in an earlier test by 38 in VN."}, "notes": ["The spectrum is that of independent particles, without local fields or spin–orbit coupling. The free electrons' damping isn't calculated, but taken as 0.1 eV. The transitions between bands are smeared by 0.1 eV, and their lifetimes, which would smooth peaks and dips, are left out.", "A reflectance is a flat surface's at normal incidence, and the colour is that of its mirror reflection in daylight. They and ε are means over polarisations. The film is free-standing and has that mean ε, and the sunlight is AM1.5G. The sphere is far smaller than the wavelength, and a value for a range is a mean over photon energy. The dip is the lowest clear local minimum from 390 to 750 nm, and its place is only rough.", "These are the figures of the magnetic order that is given, and can change much with that order. The plasma energy and colour can be far off if the moments are false.", "The lowest plasmon is taken as the first energy at which ε₁ rises through zero with an ε₂ under 2, or under 5 if that zero is sharp. The strongest peak of energy loss can lie far higher. Over 8 eV ε₁ often grazes zero, so the plasmon can be many eV wide, and another zero could have counted. Its energy hasn't been tested against measurement.", "The remaining notes are on the crystal's structure and ground state.", "r²SCAN puts the magnetic metals Cr, Fe and Co too low in energy beside many of their compounds, so one that has been made can seem unstable, most of all where that element is among its competing phases.", "r²SCAN can give a metal moments that are too large, or that the real one lacks, and can choose the wrong order."], "values": {"unscreened_plasma_energy_of_free_electrons_eV": 1.97, "least_unscreened_plasma_energy_over_polarisations_eV": 1.64, "polarisation_of_plasmon_and_onset": "along c", "lowest_plasmon_eV": 17.68, "interband_onset_eV": null, "reflectance_percent": {"450 nm": 62, "550 nm": 61, "633 nm": 57, "650 nm": 56}, "permittivity_at_633_nm": {"ε1": 3.6, "ε2": 27}, "dip_in_reflectance": {"wavelength_nm": 660, "reflectance_percent": 56}, "interband_ε2": {"0.5 eV": 86, "0.75 eV": 64, "1 eV": 50, "1.25 eV": 38, "1.5 eV": 40, "2 eV": 28, "3 eV": 15, "5 eV": 8.1}, "colour_CIELAB": {"L*": 82, "a*": -1, "b*": -2, "C*": 2}, "sunlight_absorbed_by_an_opaque_piece_percent": 38, "daylight_through_a_10_nm_film_percent": 15, "width_of_hyperbolic_range_eV": 0.0, "absorption_of_a_small_sphere_in_water_um2_per_um3": {"400 to 700 nm": 12, "700 to 1350 nm": 3.8}, "mean_interband_ε2_from_800_to_2500_nm": 52}, "structure": {"cell": {"a": 4.969, "c": 8.243}, "sites": [["Zr", "4f", "1/3", "2/3", 0.0708], ["Co", "6h", 0.8263, 0.6526, 0.25], ["Ga", "2a", 0, 0, 0]], "relaxed_in": "r²SCAN", "starting_structure": "a calculated one from the Materials Project"}, "ground_state": {"method": "r²SCAN", "program": "dft", "energy_above_hull_meV_per_atom": 44, "magnetic_order": "antiferromagnetic"}, "notes_on_the_results": {"notes": ["The free electrons' plasma energy is 1.97 eV (1.6 across c and 2.5 along c). The plasmon is given for light polarised along c, where the crystal conducts best. That polarisation's ε₁ first rises through zero at 0.49 eV, but with an ε₂ of 89 that is too damped to count as a plasmon. The lowest zero that is sharp, or has little loss, is the plasmon at 17.68 eV.", "For light polarised along c, the ε₂ of the transitions between bands is already over 1 at 0.3 eV, the lowest energy that is looked at, so no onset is given. A clear window, in which it stays under 1 just above the plasmon, is looked for only where the plasmon lies under 5 eV.", "At 633 nm, depending on the polarisation, it reflects 58% across c and 55% along c, a contrast of 3 points.", "The absorption of a small sphere of it in water has no strong, clear peak between 0.5 and 5 eV, but rises to 64 μm² per μm³ by 5 eV. The sphere's plasmon needs ε₁ near −3.5 and a small ε₂.", "From 0.92 eV to 1.24 eV, ε₁ is negative for one polarisation and positive for another, and that is the widest of several such stretches. But to count as hyperbolic it has to be larger in size than ε₂ in both, and no such range is 0.05 eV wide. Within that stretch it comes nearest at 1.14 eV, where ε is 9.3 + 41i across c and −8.6 + 39i along c."]}, "run_times": {"this_property": ["r²SCAN single point with independent-particle optics (12 atoms, 800 k-points, 194 bands, k·p interpolation between the k-points, spin-polarised): 2.5 min on 16 vCPUs (AMD EPYC)."]}}